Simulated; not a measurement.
{"formula": "ZrPdSb", "space_group": "Pnma", "property": "plasma frequency and Fermi velocity", "method": {"name": "r²SCAN", "program": "The DFT code and BoltzTraP2 26.3.1", "known_error": "In our tests on 28 metals, its plasma frequencies missed the measured ones by 13% in the median and were mostly too high, most of all in the magnets Fe and FeSn, at 1.7 and 2.6 times the measured."}, "notes": ["BoltzTraP2 interpolated the bands from 7224 irreducible k-points. The sums over the Fermi surface are at 300 K, without spin–orbit coupling. The plasma frequency is Drude's, unscreened. All electrons are taken to have one mean free path λ, which isn't calculated. Correlations that make electrons heavier are left out."], "values": {"plasma_frequency_eV": 2.49, "rms_fermi_velocity_1e5_m_per_s": 3.43, "resistivity_times_mean_free_path_1e-16_ohm_m2": 28.3, "lowest_plasma_frequency_eV": 2.01, "highest_plasma_frequency_eV": 2.87, "resistivity_times_mean_free_path_along_best_axis_1e-16_ohm_m2": 21.5, "resistivity_times_mean_free_path_along_worst_axis_1e-16_ohm_m2": 39.5}, "structure": {"cell": {"a": 6.837, "b": 4.339, "c": 7.974}, "sites": [["Zr", "4c", 0.0169, 0.25, 0.1969], ["Pd", "4c", 0.1646, 0.25, 0.5744], ["Sb", "4c", 0.2666, 0.25, 0.8949]], "relaxed_in": "r²SCAN", "starting_structure": "a measured one from the Crystallography Open Database"}, "ground_state": {"method": "r²SCAN", "program": "dft", "energy_above_hull_meV_per_atom": 29, "magnetic_order": "none"}, "notes_on_the_results": {"notes": ["The plasma frequency is 2.87 eV along a, 2.52 along c and 2.01 along b, with a root mean square of 2.49. On their own k-mesh, these sums have 0.40 states per eV and atom at the Fermi level.", "The resistivity times λ is 21.5 × 10⁻¹⁶ Ω m² along a, 29.1 along c and 39.5 along b, with a harmonic mean of 28.3."]}, "run_times": {"this_property": ["r²SCAN single point with band energies, 18 runs (12 atoms, 200 k-points): from 12 s (bands at 69 k-points) to 68 s (bands at 880 k-points) on 16 vCPUs (AMD EPYC), summing to 10 min.", "BoltzTraP2, band interpolation and Boltzmann transport, 5 runs (12 atoms): from 2 s (4 bands, 69 irreducible k-points) to 31 s (5 bands, 2,640 irreducible k-points) on 4 vCPUs (AMD EPYC), summing to 43 s.", "BoltzTraP2, band interpolation and Boltzmann transport (12 atoms, 5 bands, 7,224 irreducible k-points): 2.9 min on 32 vCPUs (AMD EPYC).", "Together these used 4.4 vCPU-hours."]}}